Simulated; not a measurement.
{"formula": "Ag12Au3Ga", "space_group": "P4/mmm", "property": "relaxed structure and formation energy", "method": {"name": "r²SCAN", "program": "dft", "known_error": "On alloys and other crystals with few anions or none in our tests, it missed measured formation enthalpies by 0.05 eV per atom and volumes by 1.5% on average. Its competing phases and elements may have used any of our builds. Put on one zero, their energies agreed within 0.13 meV per atom in nine of ten, but about one magnetic run in fifty ended in another state."}, "notes": ["A learned potential took the relaxation's first steps, and DFT finished it. No distortion of lower symmetry was looked for, except any that an order of spins or orbitals brings, so the crystal may be unstable against one.", "The values with spin–orbit coupling rest on a further run, with no atom moved. All the others leave it out.", "The hull is built from a list of measured and predicted phases of these elements, in the same method. Most of those were relaxed by a learned potential and then loosely by DFT, which in a few left the potential's cell as it was.", "In our tests the cohesive energies of 22 transition metals missed by 0.4 eV per atom on average, and a compound carries its elements' errors in proportion.", "The states at the Fermi level are averaged over about 0.1 eV.", "A label such as Ag1 counts that element's sites, in the structure's order.", "The formation energy is relative to fcc Ag, fcc Au and α-Ga.", "Our list of phases has no other structure of this formula, so none was compared."], "values": {"formation_energy_eV_per_atom": -0.039, "energy_above_hull_meV_per_atom": 21, "cohesive_energy_eV_per_atom": 3.01, "band_gap_eV": 0.0, "states_at_fermi_level_per_eV_per_atom": 0.27, "unenhanced_sommerfeld_coefficient_mJ_per_K2_per_mol_of_atoms": 0.64, "density_g_per_cm3": 11.78, "volume_Å3_per_atom": 17.23, "magnetic_order": "none", "formation_energy_with_spin_orbit_eV_per_atom": -0.038, "band_gap_with_spin_orbit_eV": 0.0, "states_at_fermi_level_with_spin_orbit_per_eV_per_atom": 0.27, "dimensions_of_bonding": 3, "is_polar": false, "nearest_neighbours_Å": {"Ag–Ag": 2.87, "Ag–Ga": 2.87, "Ag–Au": 2.9}, "neighbours": {"Ag1, Ag3 and Ag4": "8 Ag at 2.90 to 2.91 Å and 4 Au at 2.90 Å [cuboctahedron]", "Ag2": "8 Ag at 2.87 Å and 4 Ga at 2.90 Å [cuboctahedron]", "Ag5": "8 Ag (2 at 2.87 and 6 at 2.90 Å), 2 Ga at 2.87 Å and 2 Au at 2.92 Å [cuboctahedron]", "Au1 and Au2": "12 Ag at 2.90 to 2.92 Å [cuboctahedron]", "Ga": "12 Ag (8 at 2.87 and 4 at 2.90 Å) [cuboctahedron]"}, "lowest_mixture_of_other_formulas": [{"formula": "Ag8Au", "space_group": "I4/mmm", "share_of_atoms": 0.506, "formation_energy_eV_per_atom": -0.03, "structure_is_from": "Alexandria"}, {"formula": "Ag3Au", "space_group": "Pm-3m", "share_of_atoms": 0.4, "formation_energy_eV_per_atom": -0.059, "structure_is_from": "the Materials Project"}, {"formula": "AuGa2", "space_group": "Fm-3m", "share_of_atoms": 0.094, "formation_energy_eV_per_atom": -0.225, "structure_is_from": "the Materials Project"}], "energy_above_that_mixture_meV_per_atom": 21}, "structure": {"cell": {"a": 4.107, "c": 16.339}, "sites": [["Ag", "1a", 0, 0, 0], ["Ag", "1b", 0, 0, 0.5], ["Ag", "2g", 0, 0, 0.2517], ["Ag", "4i", 0, 0.5, 0.1256], ["Ag", "4i", 0, 0.5, 0.3774], ["Au", "1c", 0.5, 0.5, 0], ["Au", "2h", 0.5, 0.5, 0.2508], ["Ga", "1d", 0.5, 0.5, 0.5]], "relaxed_in": "r²SCAN", "before_relaxation": {"source": "a calculated one from the Alexandria database", "space_group": "P4/mmm", "cell": {"a": 4.173, "c": 16.349}, "sites": [["Ag", "1a", 0, 0, 0], ["Ag", "1b", 0, 0, 0.5], ["Ag", "2g", 0, 0, 0.2513], ["Ag", "4i", 0, 0.5, 0.1256], ["Ag", "4i", 0, 0.5, 0.3773], ["Au", "1c", 0.5, 0.5, 0], ["Au", "2h", 0.5, 0.5, 0.2507], ["Ga", "1d", 0.5, 0.5, 0.5]]}}, "notes_on_the_results": {"notes": ["The relaxed crystal is itself among the listed phases, one from Alexandria.", "No lower state came from starting with parallel spins."]}, "run_times": {"relaxation_and_ground_state": ["The learned potential PET-MAD, first guess at the structure, which DFT may not use (16 atoms): 10 s on 4 vCPUs (AMD EPYC).", "r²SCAN single point, 4 runs (16 atoms): from 18 s (32 k-points, spin-polarised) to 45 s (144 k-points, spin-polarised, light settings) on 4 vCPUs (Intel Xeon), summing to 2.1 min.", "r²SCAN single point (16 atoms, 768 k-points): 11 s on 16 vCPUs (AMD EPYC).", "r²SCAN relaxation, 2 runs (16 atoms): 11 s (243 k-points, 5 steps) and 38 s (768 k-points, 4 steps) on 16 vCPUs.", "r²SCAN single point with band energies (16 atoms, 196 k-points, bands at 103 k-points): 11 s on 16 vCPUs (AMD EPYC).", "r²SCAN single point with density of states (16 atoms, 98 k-points, 784-point k-mesh for the density of states): 13 s on 16 vCPUs (AMD EPYC).", "r²SCAN+SOC single point with density of states (16 atoms, 98 k-points, 784-point k-mesh for the density of states): 61 s on 16 vCPUs (AMD EPYC).", "Together these used 48 vCPU-minutes."]}}